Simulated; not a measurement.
{"formula": "RuAl2", "space_group": "Fddd", "property": "Seebeck coefficient against doping and temperature", "of": {"carriers": "electrons"}, "method": {"name": "Boltzmann equation at a constant relaxation time, on HSE06's bands with spin–orbit coupling, as our own script fitted them to its levels and r²SCAN's", "program": "The DFT code and BoltzTraP2 26.3.1", "known_error": "In our tests on 16 doped crystals with gaps under 1 eV in r²SCAN, it missed 66 measured coefficients by 20 μV/K in the median, and nine in ten by under 70."}, "notes": ["BoltzTraP2 interpolated the bands from 350 k-points that symmetry leaves distinct, and misses further points near the edges by about 1 meV.", "In an intermetallic compound of a transition metal, HSE06 can make the gap far too wide.", "The undoped values hang on the gap, and the coefficient above all on the assumption that electrons and holes have the same relaxation time. At 300 K they hold only for a perfect crystal, since a real one's defects can outnumber so few carriers. At 300 K the coefficient can be tens of μV/K off, since the sums count no state over 18 kT from the Fermi level.", "Each mass is that of one parabolic band with as many electrons and the same conductivity or Seebeck coefficient. Those are of the electrons alone, and count the undoped crystal's own among them.", "The values without an axis are for grains of all orientations side by side.", "While one sign of carrier conducts, the coefficient depends on how the relaxation time changes with energy, and not on its length. The second set of values has scattering in proportion to the density of states, which in doped crystals missed measurements by more, nearly always falling short, and sometimes had the wrong sign.", "Doping only moves the Fermi level in the static crystal's bands, which is crude at 10²¹ per cm³. Phonon drag and polarons are left out, and whether the crystal can be so doped or so heated isn't calculated.", "The remaining notes are on the crystal's structure and ground state.", "In an intermetallic compound, boride, carbide or silicide of a transition metal, the gap in r²SCAN can be too wide as well as too narrow."], "caution": "Some of these results are doubtful; see the notes after them.", "values": {"net_doping_per_cm3": [1e+18, 1e+19, 1e+20, 1e+21], "seebeck_coefficient_microvolt_per_K": {"300 K": [-610, -412, -223, -86], "600 K": [-493, -522, -331, -164], "900 K": [166, -344, -399, -221]}, "seebeck_coefficient_with_scattering_by_density_of_states_microvolt_per_K": {"300 K": [-554, -357, -172, -39], "600 K": [462, -372, -256, -91], "900 K": [341, 372, -215, -142]}, "seebeck_coefficient_by_axis_microvolt_per_K": {"a": {"300 K": [-607, -409, -219, -83], "600 K": [-197, -511, -325, -160], "900 K": [316, -65, -386, -216]}, "b": {"300 K": [-622, -425, -234, -95], "600 K": [-547, -536, -343, -172], "900 K": [108, -400, -405, -222]}, "c": {"300 K": [-604, -407, -218, -81], "600 K": [-632, -518, -325, -161], "900 K": [-101, -496, -400, -222]}}, "conductivity_over_relaxation_time_1e18_per_ohm_m_s": {"300 K": [0.02, 0.2, 2.0, 20], "600 K": [0.025, 0.2, 2.0, 20], "900 K": [0.28, 0.27, 2.0, 20]}, "conductivity_over_relaxation_time_by_axis_1e18_per_ohm_m_s": {"a": {"300 K": [0.012, 0.12, 1.2, 12], "600 K": [0.019, 0.12, 1.2, 11], "900 K": [0.41, 0.23, 1.1, 11]}, "b": {"300 K": [0.018, 0.18, 1.8, 21], "600 K": [0.024, 0.2, 2.0, 22], "900 K": [0.23, 0.27, 2.1, 21]}, "c": {"300 K": [0.031, 0.31, 3.0, 29], "600 K": [0.032, 0.29, 2.9, 28], "900 K": [0.18, 0.33, 2.8, 28]}}, "undoped_seebeck_coefficient_microvolt_per_K": {"300 K": 718, "600 K": 343, "900 K": 217}, "undoped_seebeck_coefficient_with_scattering_by_density_of_states_microvolt_per_K": {"300 K": 977, "600 K": 492, "900 K": 327}, "undoped_seebeck_coefficient_by_axis_microvolt_per_K": {"a": {"300 K": 919, "600 K": 476, "900 K": 327}, "b": {"300 K": 681, "600 K": 294, "900 K": 172}, "c": {"300 K": 230, "600 K": 58, "900 K": -9}}, "undoped_conductivity_over_relaxation_time_1e18_per_ohm_m_s": {"300 K": 3.1e-05, "600 K": 0.026, "900 K": 0.31}, "undoped_conductivity_over_relaxation_time_by_axis_1e18_per_ohm_m_s": {"a": {"300 K": 5e-05, "600 K": 0.041, "900 K": 0.49}, "b": {"300 K": 2.5e-05, "600 K": 0.021, "900 K": 0.26}, "c": {"300 K": 1.9e-05, "600 K": 0.015, "900 K": 0.19}}, "undoped_carriers_of_each_sign_per_cm3": {"300 K": 220000000000000.0, "600 K": 1.8e+17, "900 K": 2.4e+18}, "fermi_level_above_the_conduction_band_bottom_eV": {"300 K": [-0.12, -0.06, 0.01, 0.14], "600 K": [-0.29, -0.17, -0.05, 0.11], "900 K": [-0.41, -0.31, -0.14, 0.07]}, "conductivity_mass_in_electron_masses": {"300 K": [1.4, 1.4, 1.4, 1.4], "600 K": [1.4, 1.4, 1.4, 1.4], "900 K": [1.4, 1.4, 1.4, 1.4]}, "seebeck_mass_in_electron_masses": {"300 K": [2.5, 2.5, 2.5, 3.0], "600 K": [3.0, 3.0, 3.0, 3.5], "900 K": [3.5, 3.5, 3.5, 3.8]}, "highest_power_factor_over_relaxation_time_1e10_W_per_m_K2_s": {"300 K": 15, "600 K": 55, "900 K": 98}, "doping_at_that_power_factor_per_cm3": {"300 K": 1e+21, "600 K": 1e+21, "900 K": 1e+21}, "seebeck_coefficient_at_that_power_factor_microvolt_per_K": {"300 K": -86, "600 K": -164, "900 K": -221}, "with_a_coefficient_of_at_least_100_microvolt_per_K": {"highest_power_factor_over_relaxation_time_1e10_W_per_m_K2_s": {"300 K": 14}, "doping_at_that_power_factor_per_cm3": {"300 K": 7e+20}, "seebeck_coefficient_at_that_power_factor_microvolt_per_K": {"300 K": -100}}, "gap_of_these_bands_eV": 0.58}, "structure": {"origin_choice": 2, "cell": {"a": 4.706, "b": 7.979, "c": 8.783}, "sites": [["Ru", "8a", 0.125, 0.125, 0.125], ["Al", "16f", 0.125, 0.454, 0.125]], "relaxed_in": "r²SCAN", "starting_structure": "a calculated one from the Materials Project"}, "ground_state": {"method": "r²SCAN", "program": "dft", "energy_above_hull_meV_per_atom": 0, "magnetic_order": "none"}, "notes_on_the_results": {"notes": ["The bands are r²SCAN's, corrected by a fit to HSE06's own levels at 71 k-points. Near the edges the fit misses a point that is left out of it by about 4 meV, on average.", "The bands have a gap of 0.58 eV, against a gap of 0.16 eV in r²SCAN with spin–orbit coupling.", "Within 0.3 eV of their bottom, the conduction bands have minima at a point near k = (0.67, 0, 0) (2 valleys), at a point near k = (0, 0.79, 0.71) (4 valleys, 0.16 eV higher) and at the zone-boundary point k = (0.5, 0.5, 0.5) (4 valleys, 0.23 eV higher). Here k is in the reciprocal axes of the conventional cell. Valleys with a barrier of under 15 meV between them count as one.", "The undoped crystal's own electrons and holes change the coefficient by 10 μV/K or more up to 10¹⁸ per cm³ at 600 K and up to 10¹⁹ at 900 K, and the second set's often at heavier doping and lower temperature too. Those values, of which some even have their sign reversed, hang on the gap, and on giving electrons and holes the same relaxation time.", "The highest power factor is sought among the dopings of 10¹⁷ to 10²¹ per cm³ that give the coefficient the carriers' own sign, and leave the Fermi level within 0.5 eV of the gap. At 300, 600 and 900 K it is still rising at one of those limits. At 300 K its coefficient is under 100 μV/K in size, so the carriers' own conduction of heat would leave a poor thermoelectric."]}, "run_times": {"this_property": ["r²SCAN+SOC single point with band energies, 3 runs (6 atoms, 240 k-points): from 10 s (bands at 95 k-points) to 17 s (bands at 269 k-points) on 16 vCPUs (AMD EPYC), summing to 37 s.", "r²SCAN+SOC single point with band energies, 2 runs (6 atoms, 240 k-points): 14 s (bands at 24 k-points) and 23 s (bands at 9 k-points) on 4 vCPUs.", "Gaussian-process model of a hybrid's correction to the bands, 3 runs: 1 to 2 s each on 4 vCPUs (AMD EPYC), summing to 4 s.", "HSE06+SOC single point with band energies, 2 runs (6 atoms, 105 k-points, light settings): 3.1 min (bands at 20 k-points) and 3.3 min (bands at 27 k-points) on 16 vCPUs (AMD EPYC).", "BoltzTraP2, band interpolation and Boltzmann transport (6 atoms, 4 bands, 350 irreducible k-points): 8 s on 4 vCPUs (AMD EPYC).", "BoltzTraP2, band interpolation and search for valleys (6 atoms, 4 bands, 350 irreducible k-points): 5 s on 4 vCPUs (AMD EPYC).", "Together these used 2.0 vCPU-hours."]}}